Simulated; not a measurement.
{"formula": "MgRh2Zn", "space_group": "Fm-3m", "property": "relaxed structure and formation energy", "method": {"name": "r²SCAN", "program": "dft", "known_error": "On alloys and other crystals with few anions or none in our tests, it missed measured formation enthalpies by 0.05 eV per atom and volumes by 1.5% on average. Its competing phases and elements may have used any of our builds. Put on one zero, their energies agreed within 0.13 meV per atom in nine of ten, but about one magnetic run in fifty ended in another state."}, "notes": ["A learned potential took the relaxation's first steps, and DFT finished it. No distortion of lower symmetry was looked for, except any that an order of spins or orbitals brings, so the crystal may be unstable against one.", "The hull is built from a list of measured and predicted phases of these elements, in the same method. Most of those were relaxed by a learned potential and then loosely by DFT, which in a few left the potential's cell as it was.", "In our tests the cohesive energies of 22 transition metals missed by 0.4 eV per atom on average, and a compound carries its elements' errors in proportion.", "The states at the Fermi level are averaged over about 0.1 eV.", "The formation energy is relative to hcp Mg, fcc Rh and hcp Zn.", "The relaxed crystal is itself among the listed phases, one from the Materials Project."], "caution": "Some of these results are doubtful; see the notes after them.", "values": {"formation_energy_eV_per_atom": -0.45, "energy_above_hull_meV_per_atom": 7, "cohesive_energy_eV_per_atom": 3.97, "band_gap_eV": 0.0, "states_at_fermi_level_per_eV_per_atom": 0.48, "unenhanced_sommerfeld_coefficient_mJ_per_K2_per_mol_of_atoms": 1.13, "density_g_per_cm3": 8.8, "volume_Å3_per_atom": 13.93, "magnetic_order": "none", "dimensions_of_bonding": 3, "is_polar": false, "nearest_neighbours_Å": {"Mg–Rh": 2.63, "Rh–Zn": 2.63}, "neighbours": {"Mg": "8 Rh at 2.63 Å and 6 Zn at 3.03 Å", "Rh": "4 Zn at 2.63 Å, 4 Mg at 2.63 Å and 6 Rh at 3.03 Å", "Zn": "8 Rh at 2.63 Å and 6 Mg at 3.03 Å"}, "lowest_mixture_of_other_formulas": [{"formula": "Mg2Rh3Zn", "space_group": "Cmmm", "share_of_atoms": 0.667, "formation_energy_eV_per_atom": -0.46, "structure_is_from": "Alexandria"}, {"formula": "MgRh6Zn5", "space_group": "Immm", "share_of_atoms": 0.333, "formation_energy_eV_per_atom": -0.445, "structure_is_from": "Alexandria"}], "energy_above_that_mixture_meV_per_atom": 5}, "structure": {"cell": {"a": 6.063}, "sites": [["Mg", "4a", 0, 0, 0], ["Rh", "8c", 0.25, 0.25, 0.25], ["Zn", "4b", 0.5, 0.5, 0.5]], "relaxed_in": "r²SCAN", "before_relaxation": {"source": "a calculated one from the Open Quantum Materials Database", "space_group": "Fm-3m", "cell": {"a": 6.129}, "sites": [["Mg", "4a", 0, 0, 0], ["Rh", "8c", 0.25, 0.25, 0.25], ["Zn", "4b", 0.5, 0.5, 0.5]]}}, "notes_on_the_results": {"notes": ["The crystal lies 7 meV per atom above another structure of this formula, one from OQMD in space group P4/mmm. That structure has a formation energy of −0.457 eV per atom and 13.9 Å³ per atom, and is listed with 4 atoms in its primitive cell. On its own mesh of k-points, that structure's gap is zero in r²SCAN.", "No lower state came from starting with parallel or opposed spins."]}, "run_times": {"relaxation_and_ground_state": ["The learned potential PET-MAD, first guess at the structure, which DFT may not use (4 atoms): 11 s on 4 vCPUs (Intel Xeon).", "r²SCAN single point, 10 runs: from 5 s (4 atoms, 6×6×6 k-mesh, spin-polarised) to 9 s (8 atoms, 256 k-points, spin-polarised, light settings) on 4 vCPUs (AMD EPYC), summing to 65 s.", "r²SCAN relaxation, 2 runs (4 atoms, 4 steps): 6 s (9×9×9 k-mesh) and 12 s (16×16×16 k-mesh) on 4 vCPUs (AMD EPYC).", "r²SCAN single point with band energies (4 atoms, 9×9×9 k-mesh, bands at 132 k-points): 6 s on 4 vCPUs (AMD EPYC).", "Together these used 6.7 vCPU-minutes."]}}